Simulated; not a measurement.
{"what": "the Ge 2p XPS line, atom by atom", "series": ["the Ge 2p line in this stack, by the atom's bonds and depth, with typical atoms of the commonest and the most unlike bondings", "the Ge 2p line of a film, from that of the Ge beside it, by the film", "the Ge 2p line of Ge in each bonding at an interface, from that of the Ge there, by the stack"], "stack": "GeO₂ on Ge(111)", "model": "The clean cell has 187 atoms and is 12.0 × 10.6 Å in the plane. It repeats 16 Å of Ge and 12 Å of amorphous GeO₂, with no vacuum. In the plane the Ge has r²SCAN's lattice constant (a = 5.677 Å). The film is one small, fully bonded network of about 3.7 g/cm³, which stands in for the glass. The channel's atoms with one, two and three bonds to O number 7, 0 and 1 at interface 1, and 7, 0 and 1 at interface 2. The cell is one of 48 networks that were annealed by switching bonds under a model of springs, with four H atoms on chosen sorts of site. The learned potential PET-MAD relaxed the lowest, and r²SCAN chose among eight for a low energy, a clean gap, a small field in the channel and a usual density. The cell was aged until 47 anneals and pushes with PET-MAD proposed nothing that r²SCAN put 0.01 eV lower. r²SCAN then relaxed its atoms and its period. A real interface has many local structures, and this is only one.", "method": "XPS binding energies by ΔSCF in VASP 6.6.1, with plane waves to 420 eV and PAW potentials, in the screened hybrid HSE06, the meta-GGA r²SCAN and the GGA PBEsol, each self-consistent. A binding energy is the total energy with one core electron taken from one atom, less the ground state's, with the atoms held. The valence electrons relax about the hole. The hole is spherical and has no spin, and the other core electrons are frozen, so there are no multiplets, spin–orbit splittings, satellites or widths. The structures were relaxed beforehand in our DFT code's HSE06. The runs have the one k-point (¼, ¼, ¼). The electron leaves the cell, and the hole's periodic images are removed by this study's own solution of Komsa and Pasquarello's model, with the layers' calculated optical permittivities. That leaves a lone hole at its nearest interface, with the thick layer on each side going on for ever, and with any layer of under 8.5 Å between them as it is. No layer has free carriers. The PAW files are Ge_d_GW, H and O. VASP's warning from BRMIX comes once, as a charged cell's run starts from neutral atoms' densities, and is harmless there. Where mixing didn't settle, a run went on by direct minimisation, and any error from FEXCP is that first try's.", "known_errors": "Against measurements, this study's HSE06 values (r²SCAN's at metals) were off on average by 0.32 eV (28.4%) in 55 shifts of atoms at interfaces or defects (with the right sign in 50 of the 51 of 0.3 eV or more), 0.33 eV (12.1%) in 16 shifts between layers (with the right sign in 16 of the 16 of 0.3 eV or more) and 0.42 eV (42% of a typical shift of 1 eV) in 38 lines counted from another element's or from a metal's Fermi level. Our marks are 25% with nine right signs in ten for each of the first two groups, and 0.5 eV for the third. By those, the first misses. Without GeO₂'s values, whose miss led us to change Ge's PAW file, the first group was 0.29 eV (26.6%) off, and the first misses. 49 more measured values have no calculated one. A measured peak's assignment to a bonding is itself often inferred, and some were measured on another shell, as Ga's and Ge's 3d. Of the shifts in the first two groups, Ge's 5 were 0.70 eV (39%) off, too small. As a test of the frozen core, HSE06's shifts between gas molecules were set against all-electron ΔSCF in PySCF: Ge 2p was, on average over 4 shifts, 0.04 eV (1%) too large. In r²SCAN, a cell of twice the area moved six shifts in three clean stacks by up to 0.04 eV (4% of a shift of 1 eV), and a 4 × 4 mesh of k-points by up to 0.01. A shift between two layers includes this model's interface dipole. Its error can only be judged from the band offsets, which have the functional's own error too. In our DFT code's HSE06 its barrier for holes from Ge into amorphous GeO₂, as a mean over its interfaces, is 0.59 eV (15%) under the median of 3 laboratories' measurements, which span 0.9 eV.", "notes": ["No value is given where the far atoms' levels don't move as a lone hole would move them, so that its images can't be removed. That is so in PBEsol for Ge104."], "conventions": "A shift is positive where the binding energy is higher, and counts from a layer's mean line in the clean stack: Ge 2p from that of the Ge. A mean line is that of the layer's regular inner atoms, with their mean initial state and the mean screening of up to three of them. A shift's initial-state part is that of the core's Kohn–Sham level in the ground state, and its final-state part is the rest, which comes from how the hole is screened. Each binding energy is calculated as a difference from the same line in a gas. A shift uses no measured value. The valence edge of Ge is its bulk's, at the layer's middle in the clean stack, in each functional's own bands, and a crystal's includes spin–orbit coupling. Its distance from this cell's last filled level is our DFT code's, with r²SCAN's for PBEsol. A measurement from the Fermi level is higher by that level's height over the edge. An IAO charge is an atom's charge in our DFT code's intrinsic atomic orbitals, in HSE06, without the hole. Atoms keep their numbers in the clean stack. A depth counts from the plane that divides two layers, which an interface's own atoms can lie on either side of. Both interfaces are Ge(111) under GeO₂.", "mean_lines": [{"line": "Ge 2p", "layer": "Ge", "inner_atoms": 54, "of_which_a_hole_counts_in_the_mean": 1, "shift_eV": "the zero", "Ge 2p binding energy from the valence edge of Ge, less that of gaseous GeH₄ from the vacuum, eV": {"HSE06": -7.52, "r²SCAN": -7.43, "PBEsol": -7.2}, "standard_deviation_of_their_initial_state_shifts_in_PBEsol_eV": 0.04, "slope_of_the_layer's_initial_state_shifts_along_z_in_PBEsol_eV_per_nm": -0.06, "part of the line that is screening by the other layers, in the continuum model, eV": 0.02}, {"line": "Ge 2p", "layer": "amorphous GeO₂", "inner_atoms": 13, "of_which_a_hole_counts_in_the_mean": 3, "shift_eV": {"HSE06": 2.26, "r²SCAN": 2.21, "PBEsol": 2.03}, "Ge 2p binding energy from the valence edge of Ge, less that of gaseous GeH₄ from the vacuum, eV": {"HSE06": -5.26, "r²SCAN": -5.22, "PBEsol": -5.17}, "standard_deviation_of_their_initial_state_shifts_in_PBEsol_eV": 0.13, "slope_of_the_layer's_initial_state_shifts_along_z_in_PBEsol_eV_per_nm": 0.29, "part of the line that is screening by the other layers, in the continuum model, eV": -0.28}], "atoms_with_a_hole": [{"atom": "Ge53", "place": "7.6 Å into the Ge from interface 1", "bonds_angstrom": {"Ge62": 2.444, "Ge38": 2.456, "Ge43": 2.459, "Ge42": 2.461}, "iao_charge": 0.0, "Ge 2p shift, eV": {"HSE06": -0.01, "r²SCAN": 0.0, "PBEsol": 0.0}, "parts_of_PBEsol's_shift_eV": {"initial_state": 0.0, "final_state": 0.0}}, {"atom": "Ge79", "place": "2.0 Å into the Ge from interface 1", "bonds_angstrom": {"Ge70": 2.393, "Ge82": 2.42, "Ge89": 2.424, "Ge85": 2.431}, "iao_charge": -0.11, "Ge 2p shift, eV": {"HSE06": -0.27, "r²SCAN": -0.27, "PBEsol": -0.26}, "parts_of_PBEsol's_shift_eV": {"initial_state": -0.29, "final_state": 0.03}}, {"atom": "Ge108", "place": "1.6 Å into the amorphous GeO₂ from interface 1", "bonds_angstrom": {"O165": 1.743, "O135": 1.747, "O130": 1.765, "Ge86": 2.48}, "iao_charge": 1.33, "Ge 2p shift, eV": {"HSE06": 1.35, "r²SCAN": 1.31, "PBEsol": 1.15}, "parts_of_PBEsol's_shift_eV": {"initial_state": 0.11, "final_state": 1.04}}, {"atom": "Ge115", "place": "3.7 Å into the amorphous GeO₂ from interface 1", "bonds_angstrom": {"O142": 1.729, "O126": 1.738, "O132": 1.748, "O150": 1.753}, "iao_charge": 1.67, "Ge 2p shift, eV": {"HSE06": 2.18, "r²SCAN": 2.14, "PBEsol": 1.95}, "parts_of_PBEsol's_shift_eV": {"initial_state": 0.11, "final_state": 1.84}}, {"atom": "Ge93", "place": "5.9 Å into the amorphous GeO₂ from interface 2", "bonds_angstrom": {"H94": 1.507, "O155": 1.745, "O146": 1.752, "O180": 1.769}, "iao_charge": 1.41, "Ge 2p shift, eV": {"HSE06": 2.05, "r²SCAN": 2.05, "PBEsol": 1.89}, "parts_of_PBEsol's_shift_eV": {"initial_state": -0.09, "final_state": 1.98}}, {"atom": "Ge104", "place": "5.0 Å into the amorphous GeO₂ from interface 2", "bonds_angstrom": {"O164": 1.738, "O179": 1.744, "O167": 1.746, "O134": 1.77}, "iao_charge": 1.67, "Ge 2p shift, eV": {"HSE06": 2.47, "r²SCAN": 2.39}}, {"atom": "Ge107", "place": "3.6 Å into the amorphous GeO₂ from interface 2", "bonds_angstrom": {"O137": 1.719, "O136": 1.724, "O138": 1.726, "O176": 1.743}, "iao_charge": 1.66, "Ge 2p shift, eV": {"HSE06": 2.11, "r²SCAN": 2.09, "PBEsol": 1.93}, "parts_of_PBEsol's_shift_eV": {"initial_state": 0.04, "final_state": 1.89}}, {"atom": "Ge9", "place": "0.9 Å into the Ge from interface 2", "bonds_angstrom": {"H92": 1.525, "Ge14": 2.432, "Ge13": 2.437, "Ge12": 2.458}, "iao_charge": 0.11, "Ge 2p shift, eV": {"HSE06": 0.02, "r²SCAN": 0.03, "PBEsol": -0.02}, "parts_of_PBEsol's_shift_eV": {"initial_state": -0.2, "final_state": 0.18}}, {"atom": "Ge2", "place": "1.0 Å into the Ge from interface 2", "bonds_angstrom": {"O131": 1.803, "Ge15": 2.435, "Ge10": 2.447, "Ge12": 2.487}, "iao_charge": 0.49, "Ge 2p shift, eV": {"HSE06": 0.55, "r²SCAN": 0.53, "PBEsol": 0.45}, "parts_of_PBEsol's_shift_eV": {"initial_state": 0.13, "final_state": 0.32}}], "agreement_of_the_functionals_on_those_shifts": {"margin": 0.1, "all methods": {"on_each_atom's_sign": {"agree": 7, "disagree": 0, "too_close_to_tell": 2}, "on_each_pair's_order": {"agree": 32, "disagree": 0, "too_close_to_tell": 4}}, "r²SCAN against HSE06": {"on_each_atom's_sign": {"agree": 7, "disagree": 0, "too_close_to_tell": 2}, "on_each_pair's_order": {"agree": 32, "disagree": 0, "too_close_to_tell": 4}, "mean_difference": -0.02, "mean_absolute_difference_as_percent_of_the_mean_size": 2.0, "mean_absolute_difference_in_changes_between_atoms_as_percent_of_their_mean_size": 2.6}, "PBEsol against HSE06": {"on_each_atom's_sign": {"agree": 6, "disagree": 0, "too_close_to_tell": 2}, "on_each_pair's_order": {"agree": 24, "disagree": 0, "too_close_to_tell": 4}, "mean_difference": -0.111, "mean_absolute_difference_as_percent_of_the_mean_size": 10.9, "mean_absolute_difference_in_changes_between_atoms_as_percent_of_their_mean_size": 9.3}}, "PBEsol's initial-state shifts of all the Ge atoms, with no hole": [{"layer": "Ge", "bonded_to": "four Ge", "atoms": 74, "mean_eV": -0.03, "range_eV": [-0.31, 0.12]}, {"layer": "Ge", "bonded_to": "three Ge and one H", "atoms": 2, "mean_eV": -0.25, "range_eV": [-0.3, -0.2]}, {"layer": "Ge", "bonded_to": "three Ge and one O", "atoms": 14, "mean_eV": 0.08, "range_eV": [-0.03, 0.24]}, {"layer": "Ge", "bonded_to": "three O and one Ge", "atoms": 2, "mean_eV": 0.12, "range_eV": [0.11, 0.12]}, {"layer": "amorphous GeO₂", "bonded_to": "three O and one H", "atoms": 1, "mean_eV": -0.09}, {"layer": "amorphous GeO₂", "bonded_to": "four O", "atoms": 26, "mean_eV": 0.14, "range_eV": [-0.13, 0.4]}], "median minutes for one hole on 32 CPUs, with each functional starting from the last one's orbitals": {"PBEsol": 5.5, "r²SCAN": 6.7, "HSE06": 50.9}, "run_times": ["single points of the ground state in VASP, in PBEsol, then r²SCAN, then HSE06 (187 atoms): 4,491 s on 32 vCPUs (Intel Xeon).", "single points with a core hole in VASP, in PBEsol, then r²SCAN, then HSE06, 9 runs (187 atoms): 2,601 to 5,095 s each on 32 vCPUs (AMD EPYC, Intel Xeon)."]}